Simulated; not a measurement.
{"fragment": "CH2", "formula": "CH2", "face": "Mo₃Si(110)", "about": "Part of a network of reactions for the thermal atomic layer deposition of Mo3Si on itself. The slab was cut from the crystal at rev-vdW-DF2's lattice (a = 4.891 Å), and is 6.7 Å thick, with its lowest 44% of atoms held and Si outermost. In rev-vdW-DF2 it had the lowest surface energy of 15 endings of 5 low-index faces that aren't polar, each in its smallest cell, at chemical potentials midway between those of the film's equilibria with its two neighbouring solids. In rev-vdW-DF2's tests of this slab with Cl, CO and an adatom, a finer k-mesh than the energies' moved an energy of adsorption by up to 0.008 eV (0.5%), a wider cell (where the site was the same) by 0.005 eV (0.3%), and more held layers by 0.05 eV (3.1%), where the percentages are of those energies' mean size.", "method": "Plane-wave PAW DFT. rev-vdW-DF2 made the structures and vibrations, from starts that learned potentials proposed, and r²SCAN+rVV10, optB88-vdW and RPBE are single points on those structures. optB88-vdW is close kin to rev-vdW-DF2, so their agreement shows little, and RPBE has no dispersion, so it binds large fragments too weakly. A star marks what is adsorbed. Each fragment is alone in its cell on a clean face, where a film that grows is crowded and rough. Energies are electronic, with no zero-point energy unless they say so. The slab is Mo48Si24, with its lowest 32 atoms held, in a cell of 1.35 nm² by 22.5 Å, with a dipole correction. Its k-mesh is 2×2 shifted for structures and 3×3 shifted for energies, which are extrapolated from a Gaussian smearing of 0.2 eV. Each energy had a search for lower electronic states. rev-vdW-DF2's also tested for a magnet, and the other methods have spin only where it found one. Free molecules and solids were relaxed in rev-vdW-DF2 too, in cells and meshes of their own, and each method has one cutoff for them and the slab. Atoms count as bonded within 1.22 times the sum of their covalent radii plus 0.1 Å, and hollows of different stacking aren't told apart. Wavenumbers are with the slab held still, so by the reduced mass the stretch of a bond to one of its atoms is too low, by up to about half where that atom is much the lighter.", "search": "The learned potential PET-MAD relaxed 32 starts, which were made by docking it at random sites. It then tried 16 changes to the lowest. Another learned potential relaxed 96 more starts. DFT relaxed 4 of the proposed structures.", "known_errors": ["Against 9 binding energies of H, O and small molecules on Ru, Rh and Ir, derived from measurements, the mean absolute error was 0.33 eV (29% of the mean size) in rev-vdW-DF2, 0.49 (43%) in r²SCAN+rVV10, 0.33 (29%) in optB88-vdW and 0.29 (25%) in RPBE. In rev-vdW-DF2, all of them were too strong. RPBE's error is mostly that of NH₃ and two alkanes, which it binds too weakly or not at all. In rev-vdW-DF2, 7 differences between them of over 0.2 eV (0.61 on average) were 25% off, and 100% had the right sign. So rev-vdW-DF2 missed our pass mark (0.2 eV and 25%, with differences under 50% off and 85% right in sign). Trends between faces are barely tested. No measured case had a halogen, a precursor or a large ligand, or was on Mo or a compound.", "A random 75 early fragments were searched again, about three times as hard and from another seed. In rev-vdW-DF2 that found a state over 0.1 eV lower (3% of a mean formation energy) in 6 of them, by at most 0.8 eV. The larger ones among them had had about 50 to 65 starts on PET-MAD, where later ones have 112."], "formation_energy_eV": {"reaction": "CH4(g) → CH2* + H2(g)", "rev-vdW-DF2": 0.89, "r²SCAN+rVV10": 0.98, "optB88-vdW": 0.88, "RPBE": 1.28, "range": "0.40 eV, 40% of their mean size (0.10 eV without RPBE)", "signs": "agree"}, "in_rev-vdW-DF2": {"bonded": "C to 1 Mo and 1 Si", "bonds_to_the_slab_Å": {"C1–Si(s)": [1.88], "C1–Mo(s)": [2.21]}, "own_bonds_Å": {"C1–H2": 1.1, "C1–H3": 1.1}, "bader_charge_e": -0.96, "bader_charges_e": {"C1": -1.02, "H2": 0.03, "H3": 0.03}, "work_function_eV": {"clean": 4.7, "with_it": 4.72}, "d_band_centre_of_the_bonded_atoms_when_clean_eV": -0.28, "largest_move_of_a_slab_atom_Å": 0.14, "wavenumbers_cm-1": "175 330 560 614 729 752 1319 2956 3041", "poses_and_their_eV_above_it_on_the_structures_mesh": [["C to 1 Mo and 1 Si", 0.0], ["C to 2 Mo and 1 Si; H to 1 Mo", 0.01], ["C to 1 Mo and 1 Si", 0.07], ["C to 2 Mo and 1 Si; H to 1 Mo", 0.32]], "structure_Å": "C1 0.00 0.00 1.34; H2 0.25 0.97 1.80; H3 -0.32 -0.74 2.08; Mo(s) -1.16 0.24 -0.52; Si(s) 1.26 -0.64 0.10"}, "run_times": ["a search for a fragment's poses with the learned potential PET-MAD (75 atoms): 96 s on 16 vCPUs (Intel Xeon).", "relaxations with a learned potential, and not DFT (75 atoms): 3 s on one shared H100.", "rev-vdW-DF2 relaxation of a slab, 5 runs (72 to 75 atoms): 31 to 133 s each on 16 vCPUs (AMD EPYC).", "rev-vdW-DF2 single point on a slab, with a search for lower electronic states, 4 runs (72 to 75 atoms): 19 to 467 s each on 16 vCPUs (AMD EPYC).", "r²SCAN+rVV10 single point on a slab, with a search for lower electronic states, 2 runs (72 to 75 atoms): 95 to 173 s each on 16 vCPUs (AMD EPYC).", "optB88-vdW single point on a slab, with a search for lower electronic states, 2 runs (72 to 75 atoms): 30 to 64 s each on 16 vCPUs (AMD EPYC).", "RPBE single point on a slab, with a search for lower electronic states, 2 runs (72 to 75 atoms): 39 to 52 s each on 16 vCPUs (AMD EPYC, Intel Xeon).", "rev-vdW-DF2 force constants of an adsorbate by finite differences in the DFT code (75 atoms): 472 s on 16 vCPUs (AMD EPYC)."]}